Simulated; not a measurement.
{"formula": "Hf2ZnP", "space_group": "P2_1/m", "property": "optical response and colour of a metal", "method": {"name": "r²SCAN", "program": "dft", "known_error": "In our tests on 21 metals, its reflectance near 633 nm missed the measured one by 4 percentage points in the median, but by 19 to 28 in copper, TiN and AuAl₂, and in an earlier test by 38 in VN."}, "notes": ["The spectrum is that of independent particles, without local fields or spin–orbit coupling. The free electrons' damping isn't calculated, but taken as 0.1 eV. The transitions between bands are smeared by 0.1 eV, and their lifetimes, which would smooth peaks and dips, are left out.", "A reflectance is a flat surface's at normal incidence, and the colour is that of its mirror reflection in daylight. They and ε are means over polarisations. The film is free-standing and has that mean ε, and the sunlight is AM1.5G. The sphere is far smaller than the wavelength, and a value for a range is a mean over photon energy.", "The lowest plasmon is taken as the first energy at which ε₁ rises through zero with an ε₂ under 2, or under 5 if that zero is sharp. The strongest peak of energy loss can lie far higher. Over 8 eV ε₁ often grazes zero, so the plasmon can be many eV wide, and another zero could have counted. Its energy hasn't been tested against measurement."], "structure": {"cell": {"a": 5.272, "b": 3.636, "c": 7.502, "beta": 110.19}, "sites": [["Hf", "2e", 0.2035, 0.25, 0.4184], ["Hf", "2e", 0.7318, 0.25, 0.9357], ["Zn", "2e", 0.6217, 0.25, 0.2909], ["P", "2e", 0.1338, 0.25, 0.792]], "relaxed_in": "r²SCAN", "starting_structure": "a calculated one from the Alexandria database"}, "values": {"unscreened_plasma_energy_of_free_electrons_eV": 3.7, "least_unscreened_plasma_energy_over_polarisations_eV": 2.4, "polarisation_of_plasmon_and_onset": "in the direction in which the crystal conducts best", "lowest_plasmon_eV": 18.67, "interband_onset_eV": null, "reflectance_percent": {"450 nm": 44, "550 nm": 46, "633 nm": 49, "650 nm": 49}, "permittivity_at_633_nm": {"ε1": 4.6, "ε2": 18}, "interband_ε2": {"0.5 eV": 35, "0.75 eV": 26, "1 eV": 21, "1.25 eV": 19, "1.5 eV": 21, "2 eV": 18, "3 eV": 14, "5 eV": 10}, "colour_CIELAB": {"L*": 74, "a*": 1, "b*": 3, "C*": 3}, "sunlight_absorbed_by_an_opaque_piece_percent": 49, "daylight_through_a_10_nm_film_percent": 27, "width_of_hyperbolic_range_eV": 0.0, "absorption_of_a_small_sphere_in_water_um2_per_um3": {"400 to 700 nm": 13, "700 to 1350 nm": 5.9}, "mean_interband_ε2_from_800_to_2500_nm": 24}, "ground_state": {"method": "r²SCAN", "program": "dft", "energy_above_hull_meV_per_atom": 61, "magnetic_order": "none"}, "notes_on_the_results": {"notes": ["The free electrons' plasma energy is 3.70 eV (4.9 along b, 3.3 along a and 2.4 perpendicular to the ab plane). The plasmon is given for light polarised in the direction in which the crystal conducts best. That polarisation's ε₁ first rises through zero at 1.43 eV, but with an ε₂ of 15 that is too damped to count as a plasmon. The lowest zero that is sharp, or has little loss, is the plasmon at 18.67 eV.", "For light polarised in the direction in which the crystal conducts best, the ε₂ of the transitions between bands is already over 1 at 0.3 eV, the lowest energy that is looked at, so no onset is given. A clear window, in which it stays under 1 just above the plasmon, is looked for only where the plasmon lies under 5 eV.", "At 633 nm, depending on the polarisation, the reflectance runs from 43 to 51%, a contrast of 8 points.", "The absorption of a small sphere of it in water has no strong, clear peak between 0.5 and 5 eV, but rises to 46 μm² per μm³ by 5 eV. The sphere's plasmon needs ε₁ near −3.5 and a small ε₂.", "From 4.45 eV to 7.06 eV, ε₁ is negative for one polarisation and positive for another, and that is the widest of several such stretches. But to count as hyperbolic it has to be larger in size than ε₂ in both, and no such range is 0.05 eV wide. Within that stretch it comes nearest at 6.19 eV, where ε is −1.7 + 9.4i along b and 1.4 + 7.9i at 8° from c."]}, "run_times": {"this_property": ["r²SCAN single point with independent-particle optics (8 atoms, 420 k-points, 210-point k-mesh for the optics, 131 bands, k·p interpolation between the k-points): 99 s on 4 vCPUs (AMD EPYC)."]}}